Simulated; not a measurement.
{"material": "amorphous Ga₂₅Ge₁₄Se₆₁", "nominal_atomic_percent": {"Ga": 25.0, "Ge": 14.0, "Se": 61.0}, "how_its_cells_were_made": "A learned potential (a NEP) cooled 6 melts of about 100 atoms (starting temperature 1200 K) at 0.7 K/ps, under 0.3 GPa, and another, PET-MAD, annealed them. VASP, in r²SCAN+rVV10 without spin, then relaxed each glass's atoms and volume at 0 K. The melts were cooled under a load, which was chosen to bring six trial glasses near their measured densities. So fast a quench leaves more disorder than a real glass has, and the composition may really crystallise or unmix.", "cell": "Number 5 of 6. One cell's values scatter about the glass's.", "atoms_in_the_cell": {"Ga": 24, "Ge": 14, "Se": 60}, "structure": {"method": "A learned potential's quench, last relaxed in r²SCAN+rVV10 by our DFT code.", "cubic_cell_side_angstrom": 13.889, "positions_angstrom": {"Ga": [[9.47, 6.01, 3.68], [5.22, 7.9, 12.75], [12.04, 12.05, 13.06], [8.14, 6.13, 13.88], [2.88, 6.56, 11.49], [9.44, 12.69, 0.82], [8.52, 9.82, 12.37], [13.66, 12.88, 5.44], [4.8, 11.59, 12.44], [6.36, 5.67, 5.97], [10.26, 8.83, 9.2], [0.13, 8.18, 9.18], [1.53, 10.59, 7.66], [8.73, 3.41, 10.96], [3.39, 2.99, 13.49], [11.84, 1.52, 10.51], [13.88, 2.99, 8.39], [11.62, 10.31, 6.83], [10.77, 1.3, 1.84], [1.02, 6.01, 1.16], [0.41, 2.53, 2.65], [8.35, 2.35, 4.8], [11.59, 4.9, 1.77], [13.37, 11.93, 9.62]], "Ge": [[3.53, 13.47, 1.43], [3.2, 4.81, 5.54], [5.86, 0.03, 3.68], [13.04, 8.62, 1.02], [7.11, 13.68, 7.05], [2.55, 2.16, 5.7], [5.47, 1.89, 11.68], [11.9, 5.2, 9.45], [10.89, 3.19, 6.87], [3.08, 10.93, 4.54], [5.79, 12.55, 9.53], [9.53, 9.2, 2.08], [4.17, 7.13, 8.44], [4.48, 7.8, 4.85]], "Se": [[11.42, 12.16, 5.35], [1.96, 4.88, 13.1], [2.94, 8.6, 12.65], [3.73, 10.48, 6.76], [8.33, 11.18, 2.22], [13.21, 9.97, 12.95], [4.79, 4.73, 7.55], [1.15, 10.2, 10.08], [11.77, 9.41, 2.82], [8.38, 1.75, 7.14], [9.95, 1.57, 11.82], [11.8, 5.7, 3.96], [8.52, 4.76, 5.55], [5.86, 13.35, 1.39], [4.97, 5.61, 3.89], [5.95, 6.56, 0.69], [1.2, 4.7, 3.14], [0.79, 12.88, 7.7], [3.47, 13.3, 3.98], [11.18, 11.19, 9.11], [12.93, 4.98, 7.3], [7.82, 11.96, 8.49], [10.11, 8.46, 6.88], [13.75, 9.0, 6.87], [5.77, 3.01, 13.7], [12.03, 7.44, 10.42], [12.66, 6.36, 0.1], [9.66, 8.19, 13.79], [8.94, 5.62, 11.74], [10.53, 1.64, 4.17], [12.56, 2.76, 0.97], [9.15, 4.63, 1.64], [0.11, 1.53, 4.88], [2.41, 7.13, 5.8], [4.42, 9.51, 3.19], [6.7, 2.7, 9.88], [13.3, 13.54, 11.45], [2.22, 2.47, 8.09], [3.14, 1.73, 11.47], [4.41, 10.81, 10.21], [0.8, 11.15, 4.04], [8.28, 8.04, 3.66], [13.24, 3.64, 10.74], [8.6, 1.01, 0.96], [2.68, 1.85, 1.73], [6.27, 8.04, 6.39], [1.28, 8.24, 1.93], [6.35, 13.45, 11.75], [6.07, 2.32, 4.03], [1.68, 6.32, 9.38], [7.25, 12.55, 4.96], [4.92, 0.19, 7.91], [2.75, 11.97, 13.73], [9.77, 4.46, 8.84], [9.66, 11.98, 12.37], [6.33, 10.0, 13.47], [12.13, 1.29, 8.11], [5.2, 6.31, 10.82], [8.15, 8.97, 10.21], [11.85, 12.93, 1.44]]}}, "density": {"method": "The volume that VASP's r²SCAN+rVV10 gave after the learned potential's quench.", "known_error": "It was about 4% under the measured density in 32 chalcogenide glasses and films.", "g_per_cm3": 4.6}, "thermal_conductivity": {"method": "Calculated by the harmonic theory of Allen and Feldman, in r²SCAN+rVV10 without spin, by our plane-wave PAW DFT code. That relaxed the cell's atoms again at its volume, to 0.003 eV/Å, and found its force constants by perturbation theory, at 420 eV and Γ. They were interpolated to 4×4×4 wavevectors, with the long-ranged forces of the Born charges. A mode's diffusivity sums its couplings to the others by the heat flux, and we gave that sum's delta function a Gaussian's standard deviation of 0.47 meV, which is four spacings of the lower half of the modes. The modes have Bose–Einstein statistics, and the structure is frozen at every temperature. Anharmonicity, the long free paths of sound waves, any electrons' heat and a film's interfaces are left out.", "known_error": "It usually reads low, and it failed its check on changes. For about 35 chalcogenide glasses and films at room temperature, it gave a median of about 0.75 of the measured value, and 0.6 to 1.15 for eight in ten. Most bulk selenides read about 0.7, as did Ge₂Sb₂Te₅, the best-measured film, while one laboratory's films and two Te-rich glasses mostly read high. It followed the changes among bulk Ge–Ga–Se glasses, but among like tellurides it did worse than assuming none. Other temperatures are unchecked, and many such glasses soften or crystallise below 600 K.", "at_300_k_w_per_m_k": 0.202, "along_x_y_and_z_at_300_k_w_per_m_k": [0.185, 0.228, 0.194], "by_temperature_w_per_m_k": {"100 K": 0.174, "150 K": 0.189, "200 K": 0.196, "250 K": 0.2, "300 K": 0.202, "400 K": 0.204, "500 K": 0.206, "600 K": 0.206}}, "dielectric_response": {"method": "Perturbation theory in r²SCAN+rVV10 by our DFT code, on one shifted k-point, with the ions' part from the harmonic modes at Γ. One soft mode can dominate that part in a cell.", "known_error": "These weren't checked against measurements, and defect levels in a quenched cell's gap can inflate them. In 99 chalcogenide cells the electronic constant was a median 6% above that of a method in VASP, and the static one 9%.", "electronic_dielectric_constant": 6.95, "static_dielectric_constant": 11.4, "mean_born_charges_e": {"Ga": 2.47, "Ge": 2.48, "Se": -1.57}}, "run_times": ["r²SCAN+rVV10 relaxation, perturbation theory with a field and Allen–Feldman sums in our DFT code (98 atoms): 3,001 s on 16 vCPUs (AMD EPYC)."]}